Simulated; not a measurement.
{"formula": "La2Ni4PdSi3", "space_group": "P-4m2", "property": "plasma frequency and Fermi velocity", "method": {"name": "r²SCAN", "program": "The DFT code and BoltzTraP2 26.3.1", "known_error": "In our tests on 28 metals, its plasma frequencies missed the measured ones by 13% in the median and were mostly too high, most of all in the magnets Fe and FeSn, at 1.7 and 2.6 times the measured."}, "notes": ["BoltzTraP2 interpolated the bands from 312 irreducible k-points. The sums over the Fermi surface are at 300 K, without spin–orbit coupling. The plasma frequency is Drude's, unscreened. All electrons are taken to have one mean free path λ, which isn't calculated. Correlations that make electrons heavier are left out."], "structure": {"cell": {"a": 4.105, "c": 9.742}, "sites": [["La", "2g", 0, 0.5, 0.2509], ["Ni", "1a", 0, 0, 0], ["Ni", "1b", 0.5, 0.5, 0], ["Ni", "2g", 0, 0.5, 0.6434], ["Pd", "1c", 0.5, 0.5, 0.5], ["Si", "1d", 0, 0, 0.5], ["Si", "2g", 0, 0.5, 0.884]], "relaxed_in": "r²SCAN", "starting_structure": "a calculated one from the Alexandria database"}, "values": {"plasma_frequency_eV": 4.01, "rms_fermi_velocity_1e5_m_per_s": 3.82, "resistivity_times_mean_free_path_1e-16_ohm_m2": 12.6, "lowest_plasma_frequency_eV": 2.27, "highest_plasma_frequency_eV": 4.65, "resistivity_times_mean_free_path_along_best_axis_1e-16_ohm_m2": 9.47, "resistivity_times_mean_free_path_along_worst_axis_1e-16_ohm_m2": 38.3}, "ground_state": {"method": "r²SCAN", "program": "dft", "energy_above_hull_meV_per_atom": 92, "magnetic_order": "none"}, "notes_on_the_results": {"notes": ["The plasma frequency is 4.65 eV in the ab plane and 2.27 along c, with a root mean square of 4.01. On their own k-mesh, these sums have 0.69 states per eV and atom at the Fermi level.", "The resistivity times λ is 9.47 × 10⁻¹⁶ Ω m² in the ab plane and 38.3 along c, with a harmonic mean of 12.6."]}, "run_times": {"this_property": ["r²SCAN single point with band energies (10 atoms, 256 k-points, bands at 56 k-points): 28 s on 4 vCPUs (AMD EPYC).", "r²SCAN single point with band energies, 4 runs (10 atoms, 256 k-points): from 12 s (bands at 135 k-points) to 25 s (bands at 320 k-points) on 16 vCPUs (AMD EPYC), summing to 72 s.", "BoltzTraP2, band interpolation and Boltzmann transport, 3 runs (10 atoms, 7 bands): from 5 s (56 irreducible k-points) to 6 s (312 irreducible k-points) on 4 vCPUs (AMD EPYC), summing to 16 s.", "Together these used 22 vCPU-minutes."]}}